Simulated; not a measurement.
{"formula": "Te2O3F2", "space_group": "P-1", "property": "point defect", "of": {"defect": "O on F's site", "site": ["F", "2i", 0.1762, 0.4606, 0.708]}, "method": {"name": "r²SCAN+rVV10 supercell at one k-point, searched from several starting structures in PBEsol, relaxed in VASP, given its energies by single points in our DFT code, corrected for its size, and set against HSE06's band edges", "program": "VASP 6.6.1 for the supercells' structures, with our DFT code for their energies, our DFT code for the band edges and the permittivity, and pydefect 0.10.1 for the correction", "known_error": "This sort of defect wasn't checked systematically, but donors' levels deeper than 0.1 eV were 0.4 eV from measured ones on average, and anion vacancies' 0.6 eV; formation energies were 0.5 eV off for Schottky and Frenkel pairs, nearly all in halides, and a like calculation of neutral oxygen vacancies was 0.8 eV off. All those tests but the oxygen vacancies' had VASP's energies for the supercells, and not our DFT code's. The cells weren't relaxed again in our DFT code, which would usually change the energies only slightly."}, "notes": ["Charges from +1 to −1 were calculated, in a supercell of 70 atoms whose images lie 9.9 Å apart. There, at one mean-value k-point, away from Γ, VASP relaxed eleven defect structures with PBEsol, and then, with r²SCAN+rVV10, the best at each charge that the defect held. A relaxation stops, often at its first step in the second functional, once it is predicted to gain under 4 meV more in the first or 8 meV in the second, and that gain is counted. One that runs out of steps may have up to 50 meV left. The size correction (after Kumagai and Oba) uses a static permittivity of 8 to 21 by axis. Of two sites it is on the one that is lowest at a charge of −1, by 0.07 eV in PBEsol. Its other charges were started only there, and on another site its levels may differ.", "The remaining notes are on the crystal's structure and ground state.", "The gap in r²SCAN+rVV10 is typically 20 to 30% too narrow, by our tests."], "caution": "Some of these results are doubtful; see the notes after them.", "structure": {"cell": {"a": 5.073, "b": 6.225, "c": 6.821, "alpha": 98.32, "beta": 110.6, "gamma": 92.58}, "sites": [["Te", "2i", 0.1189, 0.4026, 0.2151], ["Te", "2i", 0.364, 0.0279, 0.7552], ["O", "2i", 0.0104, 0.8726, 0.7044], ["O", "2i", 0.14, 0.6838, 0.0665], ["O", "2i", 0.3874, 0.1504, 0.0699], ["F", "2i", 0.1762, 0.4606, 0.708], ["F", "2i", 0.3897, 0.8019, 0.5224]], "relaxed_in": "r²SCAN+rVV10", "starting_structure": "a calculated one from the Materials Project"}, "values": {"host_band_gap_eV": 4.66, "stable_charges": [1, -1], "further_charges_may_be_stable": true, "transition_levels": [{"charges": "+1/-1", "above_valence_band_eV": 1.44, "below_conduction_band_eV": 3.21}], "formation_energy_with_fermi_level_at_valence_band_top_eV": {"+1": null, "-1": 2.77}, "formation_energy_with_fermi_level_in_mid_gap_eV": 0.44, "growth_for_these_energies": {"favours_the_defect": "most", "chemical_potentials_from_elements_at_0_K_eV": {"O": -1.1, "F": -2.67}, "in_equilibrium_with": ["O₂ gas at 1000 K and 1 bar", "solid TeO₂ from the Materials Project"]}, "opposite_growth": {"chemical_potentials_from_elements_at_0_K_eV": {"O": -1.75, "F": -2.86}, "in_equilibrium_with": ["elemental Te", "solid TeOF₂ from the Materials Project"], "adds_to_formation_energy_eV": 0.47}}, "ground_state": {"method": "r²SCAN+rVV10", "program": "our DFT code", "energy_above_hull_meV_per_atom": 0, "magnetic_order": "none"}, "notes_on_the_results": {"notes": ["Aligned by the mean electrostatic potential, HSE06's valence-band top lies 0.54 eV below r²SCAN+rVV10's, and its conduction-band bottom 0.32 eV above r²SCAN+rVV10's, whose gap is 3.80 eV with the supercell's settings. These values leave out spin–orbit coupling, which narrows the ground state's gap by 0.06 eV. Unless it is said below, a deep level stays put while those edges move, so its depth changes by that edge's shift.", "The formation energies and levels are from single points in our DFT code with r²SCAN+rVV10, at the same k-point, on the structures that VASP relaxed: the perfect cell's and the defect's at charges of +1, 0 and −1, and also as the trapped hole distorts it. The elements' energies are our DFT code's too, as the chemical potentials are. The structures, the spins, the orbitals that decide which states count and the relaxation that follows a capture are VASP's. So are r²SCAN's own gap and band edges above.", "The level (+1/−1) takes more than one electron at once, but there the charge 0 lies 0.08 eV higher with its hole self-trapped (and its self-interaction taken out), so near that a negative U isn't shown.", "At a charge of −1, it has 1 Te at 1.84 Å, where F had 1 Te at 1.94 Å, and lies 0.3 Å off the site. At a charge of +1, it has 2 Te at 1.91 to 2.04 Å, where F had 1 Te at 1.94 Å, and lies 0.7 Å off the site, and one F atom has moved 1.1 Å towards the defect's site.", "The following capture's numbers are only for information, and aren't settled, since one of its two states is never stable. At a charge of 0 the defect can capture an electron from the conduction-band bottom, which frees 3.29 eV. The atoms then move, by 4.5 amu^½ Å in mass-weighted distance, and give 1.13 eV to phonons, so the emission peaks at 2.16 eV. Of that relaxation, 0.35 eV is the correction for the cell's size, mostly for the ions' polarisation beyond it. The motion and its forces are only those within the cell. By the forces that set off that motion, the phonons' mean energy is 47 meV, and so the Huang–Rhys factor is 24. That makes the band 0.54 eV wide at half its height in the cold, and 0.64 eV at 300 K. The two states' parabolas cross 1.0 eV up, which is the classical barrier to capture without light. Any error in HSE06's gap passes into these energies. This capture is at the level (0/−1), 1.37 eV above the valence-band top and 3.29 eV below the conduction-band bottom. That isn't among the levels above, since the state at a charge of 0 misses being stable by 0.08 eV where it comes nearest. In that state the hole traps itself. 76% of its orbital is on one O, with 12% on another O nearby. The first O's bond to Te, of 1.84 Å, lengthens by 0.07 Å.", "With the Fermi level at the valence-band top, the formation energy is 1.41 eV at a charge of 0. By these runs that charge is never stable.", "F₂ and O₂ are taken as no richer than at 1000 K and 1 bar, and all else is at 0 K. With the Fermi level near enough to the valence-band top, or less than 1.88 eV below the conduction-band bottom, its energy is below zero, so it would form until it had pushed the Fermi level back.", "Only the nearest neighbours are listed, so longer bonds may be left out. HSE06 often makes so wide a gap too narrow, by a few tenths of an eV or, in the widest, by over 2 eV, so levels may lie further from one edge or both than is given, and one just inside the true gap may be missed. The edges' error also passes into the formation energies of charged states, and of those with a shallow or localised carrier.", "With two or more holes, this defect may have a lower structure than the search found, since the atoms around it can then bond or move in more ways than were tried. So the values that this is likeliest to change aren't given, and the others are for the structures that were found."]}, "run_times": {"this_property": ["Our DFT code, r²SCAN single point (14 atoms, 48 k-points): 10 s on 4 vCPUs (AMD EPYC).", "Our DFT code, r²SCAN single point (14 atoms, 210 k-points): 9 s on 16 vCPUs (AMD EPYC).", "Our DFT code, r²SCAN single point with band energies, 2 runs (14 atoms): 8 s (112 k-points, bands at 4 k-points) and 11 s (48 k-points, bands at 179 k-points) on 16 vCPUs (AMD EPYC).", "Our DFT code, r²SCAN single point with band energies, 2 runs (14 atoms, 48 k-points): 11 s (bands at 15 k-points) and 12 s (bands at 38 k-points) on 4 vCPUs (AMD EPYC).", "Our DFT code, HSE06 single point with band energies (14 atoms, 36 k-points, bands at 6 k-points): 83 s on 16 vCPUs (AMD EPYC).", "Our DFT code, r²SCAN DFPT Γ-point phonons, permittivity and Born charges with their ground state (14 atoms, 48 k-points, further k-points of its own for the field's response): 34 s on 16 vCPUs (AMD EPYC).", "pydefect, finite-size charge corrections, 18 runs: 2 to 5 s each on 4 vCPUs, summing to 46 s.", "Our DFT code, r²SCAN+rVV10 single point, 5 runs (70 atoms, 1 k-point): from 22 s to 55 s (charged cell) on 4 vCPUs (Intel Xeon), summing to 3.1 min.", "Our DFT code, r²SCAN+rVV10 single point with band energies, 2 runs (14 atoms, 112 k-points): 17 s (bands at 4 k-points) and 20 s (bands at 15 k-points) on 4 vCPUs (Intel Xeon).", "Its runs, timed or not, include those on the perfect crystal, and any on an element, but not those behind its hull of competing phases."]}}